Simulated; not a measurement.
{"material": "amorphous SiO₂/largely crystalline HfO₂ with an oxide layer of U, at 3.6×10¹⁴ cations/cm²", "family": "thinner and thicker dipole layers between amorphous silica and largely crystalline hafnia", "design": {"dopant": "U", "codopant": null, "share": 50, "cations": 4}, "added_cations_1e14_per_cm2": {"U": 3.63}, "method": "Learned potentials made this structure. NEP89 quenched the two films, and PET-MAD relaxed them, and then, with every mass set to 25 u, melted the middle of the stack at 5000 K, held it at 3200 K for 4.5 ps, cooled it to 1400 K in 9 ps and then to 100 K, and relaxed it. r²SCAN at 500 eV (PAW, Γ point, dipole correction) then relaxed it for up to 12 steps, towards 0.12 eV/Å. Atoms tagged 0 stayed where the potentials put them, and those tagged 2 moved as one body. The undoped stacks' and crystalline oxides' values were calculated beforehand in the DFT code, with the same PAW files. A threshold shift is the vacuum step of a blank, which is the same stack with a layer of HfO₂, less this stack's. The blank's layer has as many cations as this one. What HSE06 adds to the blank is taken from a blank with eight. No cell was tested for whether bonds still join the silica to the hafnia.", "check_against_measurements": "At this dose the method failed its check. With La, Al and Y, mean shifts from the blank were 0.165 V off, where predicting no shift gives 0.166, though the three came out in the measured order. From the stack with no layer, which wasn't the check's zero, they were 0.05 V off. The measured values were interpolated or scaled from other doses, and the other elements and quantities are unchecked at this one. No measured shift was compared for U.", "limits": "There is no silicon channel, gate metal or fixed charge, and the layer was put at the interface by hand. The potentials have no explicit long-range electrostatics. PET-MAD's energies favour large dipoles more than r²SCAN's do, so it probably exaggerates differences between layers. The slab's free faces can set its gap. The melt's height is fixed by an assumed volume for each oxide, which the added thickness mostly repeats.", "note": "This is one small glass. Its step scatters from glass to glass by 0.6 to 1.2 V, depending on the layer, so only the mean of many is a prediction. A state's shares are as the DFT code divides it among the atoms, and another division would give other shares.", "zero_of_the_shifts": "The blank only adds HfO₂ to HfO₂, which should shift nothing, yet its vacuum step lies 0.21 ± 0.05 V from that of the stack with no layer, for an unknown cause. So the zero of these shifts is unsure by about that much, and those from the blank were mostly more negative than the measured ones.", "threshold_shift_of_all_cells_V": {"mean": -0.295, "standard_error": 0.068, "cells": 122, "mean_from_the_stack_with_no_layer": -0.094}, "left_out_of_the_mean_because": "the gap was under 0.2 eV", "r2SCAN": {"vacuum_step_hafnia_less_silica_eV": -2.96, "slab_gap_eV": 0.018, "highest_filled_state_shares": {"O": 0.96, "Si": 0.04, "Hf": 0.0, "U": 0.0}, "lowest_empty_state_shares": {"O": 0.09, "Si": 0.0, "Hf": 0.0, "U": 0.91}, "threshold_shift_V": 1.095, "largest_force_left_eV_per_angstrom": 0.117, "dopants": {"U": {"effective_coordination_number": 4.24, "oxygen_bond_angstrom": 1.993, "share_of_its_oxygens_on_Si": 0.22, "share_of_its_oxygens_on_Hf": 0.5}}, "Si_O_Si_bridges": 44, "oxygens_on_one_Si": 8, "O_O_bonds": 0}, "structure_from_the_learned_potentials": {"cell_angstrom": [10.5, 10.5, 29.0], "elements": "O Si O O Si Si O O O O O Si O Si O Si O O Si O O O O Si Si O Si O Si O Si O O O Si Si O O Si O O O Si O Si O Si Si Si O O O Si Si O O O Si O O O O O O O Si O O O O O O O O O Hf Hf O O O O O O O O Hf O O O O O O O Hf O O O O O O Hf Hf O O O O Hf O Hf Hf O O O Hf Hf O O O O Hf O O O Hf O Hf O O O Hf Hf Hf O Hf O Hf O Hf Hf Hf Hf O O Hf O O O O O O U U O O O O U O U O", "tags": "1000001100100110001011011011110010101011100100010011000011100010000010102122111222221221122212122111122111111221111212211121222222222211112211111111111111111111", "positions_angstrom": [[8.6, 9.301, 9.818], [5.124, 1.172, 6.423], [5.323, 3.706, 8.761], [8.865, 1.651, 6.126], [7.66, 2.62, 6.644], [10.136, 1.412, 7.096], [7.517, 1.833, 12.809], [3.575, 0.684, 10.622], [8.237, 4.099, 6.392], [4.528, 6.225, 8.767], [8.116, 7.517, 11.713], [8.641, 9.618, 8.253], [7.549, 8.554, 5.401], [3.763, 1.493, 12.02], [4.084, 3.056, 11.898], [0.167, 6.698, 8.787], [8.772, 8.165, 7.551], [3.753, 8.69, 9.228], [2.861, 10.028, 9.675], [9.89, 0.076, 7.974], [2.511, 1.51, 13.021], [5.107, 0.874, 12.721], [0.75, 8.021, 7.99], [9.725, 7.081, 11.774], [2.855, 9.13, 14.878], [2.434, 0.303, 8.286], [7.441, 8.676, 10.732], [8.254, 8.101, 19.578], [3.434, 4.505, 11.626], [3.126, 4.46, 10.055], [5.025, 7.752, 8.811], [9.002, 6.321, 5.582], [6.24, 1.779, 10.477], [10.246, 2.674, 8.124], [0.986, 1.622, 13.558], [6.013, 2.256, 8.958], [1.005, 1.416, 15.175], [3.163, 4.462, 7.363], [1.078, 9.508, 12.274], [2.06, 4.828, 12.464], [6.944, 9.973, 11.536], [3.552, 1.296, 6.042], [1.809, 5.321, 7.061], [2.419, 3.025, 18.537], [9.44, 5.14, 6.61], [1.423, 5.681, 8.614], [2.34, 0.419, 6.677], [0.631, 4.694, 13.231], [8.935, 7.883, 5.942], [7.305, 10.165, 7.528], [3.158, 5.678, 17.076], [0.294, 3.074, 13.209], [4.047, 4.688, 8.755], [1.264, 8.144, 6.441], [5.156, 1.198, 8.06], [0.493, 4.634, 6.341], [6.249, 7.96, 9.902], [6.517, 0.987, 11.86], [0.293, 0.381, 12.738], [9.471, 5.82, 8.088], [0.996, 1.225, 6.271], [10.416, 8.448, 5.538], [9.991, 5.639, 12.492], [2.024, 6.709, 6.195], [6.22, 2.295, 5.932], [6.49, 9.203, 6.48], [7.465, 2.416, 8.249], [5.609, 8.139, 7.335], [10.285, 7.01, 10.286], [2.268, 9.375, 6.154], [1.668, 9.551, 10.744], [5.518, 10.246, 5.745], [4.469, 4.989, 23.549], [5.689, 4.857, 19.953], [6.953, 10.238, 21.781], [8.428, 3.238, 23.168], [9.611, 6.666, 19.46], [7.295, 10.28, 18.819], [0.439, 4.96, 19.943], [1.703, 3.235, 21.783], [4.471, 8.487, 23.546], [6.95, 3.239, 21.786], [9.676, 3.246, 21.581], [4.471, 1.488, 23.546], [7.394, 8.699, 16.188], [5.838, 4.989, 22.076], [4.429, 10.24, 21.589], [0.075, 3.899, 17.579], [6.835, 1.104, 15.679], [1.704, 6.734, 21.785], [2.029, 1.483, 23.596], [9.723, 1.49, 23.535], [3.724, 5.754, 14.397], [0.59, 4.985, 22.068], [5.288, 9.422, 17.447], [7.283, 8.489, 23.597], [2.028, 4.982, 23.598], [4.631, 5.539, 11.947], [0.302, 8.449, 19.91], [10.166, 1.41, 19.718], [9.749, 5.152, 16.275], [0.593, 8.484, 22.065], [4.425, 6.74, 21.59], [0.032, 8.286, 12.483], [9.946, 9.459, 17.73], [0.553, 5.205, 14.789], [7.276, 2.65, 14.589], [4.21, 1.325, 18.166], [5.332, 10.465, 19.248], [0.594, 1.484, 22.065], [7.284, 1.487, 23.596], [5.742, 6.571, 17.928], [1.81, 8.541, 15.93], [9.269, 10.039, 19.44], [4.338, 3.194, 19.379], [2.029, 8.486, 23.596], [3.236, 5.05, 19.733], [6.952, 6.738, 21.786], [1.706, 10.235, 21.78], [1.242, 8.55, 17.829], [8.456, 4.013, 15.408], [1.87, 0.081, 17.846], [9.722, 4.99, 23.542], [9.57, 3.294, 19.403], [9.724, 8.486, 23.537], [8.429, 6.736, 23.169], [4.424, 3.243, 21.591], [9.676, 6.739, 21.58], [7.282, 4.988, 23.599], [3.174, 3.234, 23.175], [8.43, 10.236, 23.166], [5.841, 1.487, 22.074], [9.679, 10.238, 21.58], [3.176, 10.234, 23.172], [7.995, 3.122, 18.264], [6.983, 8.194, 18.018], [6.44, 9.071, 13.819], [7.016, 4.829, 18.429], [3.175, 6.734, 23.175], [5.842, 8.488, 22.074], [1.783, 4.95, 18.378], [8.367, 6.219, 17.549], [0.449, 6.559, 17.773], [4.332, 6.768, 19.46], [5.601, 3.621, 14.676], [2.849, 7.835, 18.86], [4.263, 8.272, 14.886], [6.275, 6.241, 14.451], [3.119, 3.041, 15.858], [5.266, 3.888, 17.591], [4.498, 4.861, 15.832], [2.475, 1.52, 16.787], [8.41, 5.055, 19.878], [3.54, 0.055, 15.407], [4.433, 8.199, 12.055], [2.254, 9.244, 13.386], [5.316, 7.124, 13.147], [5.712, 1.753, 20.04], [5.832, 9.802, 15.448], [5.547, 8.455, 19.887]]}, "structure_after_r2SCAN": {"cell_angstrom": [10.5, 10.5, 29.0], "elements": "O Si O O Si Si O O O O O Si O Si O Si O O Si O O O O Si Si O Si O Si O Si O O O Si Si O O Si O O O Si O Si O Si Si Si O O O Si Si O O O Si O O O O O O O Si O O O O O O O O O Hf Hf O O O O O O O O Hf O O O O O O O Hf O O O O O O Hf Hf O O O O Hf O Hf Hf O O O Hf Hf O O O O Hf O O O Hf O Hf O O O Hf Hf Hf O Hf O Hf O Hf Hf Hf Hf O O Hf O O O O O O U U O O O O U O U O", "tags": "1000001100100110001011011011110010101011100100010011000011100010000010102122111222221221122212122111122111111221111212211121222222222211112211111111111111111111", "positions_angstrom": [[8.591, 9.286, 9.82], [5.124, 1.172, 6.423], [5.323, 3.706, 8.761], [8.865, 1.651, 6.126], [7.66, 2.62, 6.644], [10.136, 1.412, 7.096], [7.53, 1.752, 12.778], [3.534, 0.58, 10.653], [8.237, 4.099, 6.392], [4.528, 6.225, 8.767], [8.064, 7.452, 11.688], [8.641, 9.618, 8.253], [7.549, 8.554, 5.401], [3.715, 1.385, 12.043], [3.963, 2.952, 11.894], [0.167, 6.698, 8.787], [8.772, 8.165, 7.551], [3.753, 8.69, 9.228], [2.817, 9.983, 9.656], [9.89, 0.076, 7.974], [2.487, 1.361, 13.073], [5.098, 0.813, 12.721], [0.75, 8.021, 7.99], [9.666, 7.002, 11.75], [2.8, 8.93, 14.765], [2.434, 0.303, 8.286], [7.43, 8.645, 10.718], [8.246, 7.912, 19.496], [3.346, 4.39, 11.559], [3.079, 4.367, 9.992], [5.025, 7.752, 8.811], [9.002, 6.321, 5.582], [6.206, 1.76, 10.478], [10.246, 2.674, 8.124], [0.939, 1.505, 13.52], [6.013, 2.256, 8.958], [0.907, 1.284, 15.141], [3.163, 4.462, 7.363], [1.017, 9.404, 12.208], [1.966, 4.767, 12.349], [6.914, 9.927, 11.527], [3.552, 1.296, 6.042], [1.809, 5.321, 7.061], [2.388, 2.818, 18.426], [9.44, 5.14, 6.61], [1.423, 5.681, 8.614], [2.34, 0.419, 6.677], [0.559, 4.581, 13.13], [8.935, 7.883, 5.942], [7.305, 10.165, 7.528], [3.117, 5.458, 16.898], [0.261, 2.959, 13.146], [4.047, 4.688, 8.755], [1.264, 8.144, 6.441], [5.156, 1.198, 8.06], [0.493, 4.634, 6.341], [6.236, 7.936, 9.9], [6.494, 0.941, 11.834], [0.252, 0.28, 12.684], [9.471, 5.82, 8.088], [0.996, 1.225, 6.271], [10.416, 8.448, 5.538], [9.898, 5.539, 12.442], [2.024, 6.709, 6.195], [6.22, 2.295, 5.932], [6.49, 9.203, 6.48], [7.465, 2.416, 8.249], [5.609, 8.139, 7.335], [10.261, 6.984, 10.28], [2.268, 9.375, 6.154], [1.601, 9.466, 10.682], [5.518, 10.246, 5.745], [4.473, 4.769, 23.414], [5.71, 4.627, 19.817], [6.957, 10.018, 21.647], [8.432, 3.019, 23.034], [9.599, 6.476, 19.342], [7.292, 10.063, 18.671], [0.453, 4.776, 19.82], [1.707, 3.015, 21.648], [4.475, 8.267, 23.411], [6.954, 3.02, 21.651], [9.68, 3.027, 21.446], [4.475, 1.268, 23.411], [7.348, 8.508, 16.045], [5.842, 4.769, 21.941], [4.432, 10.02, 21.454], [0.052, 3.733, 17.455], [6.832, 0.89, 15.604], [1.707, 6.515, 21.65], [2.033, 1.263, 23.461], [9.727, 1.271, 23.4], [3.665, 5.487, 14.274], [0.594, 4.766, 21.933], [5.259, 9.179, 17.315], [7.287, 8.27, 23.462], [2.032, 4.763, 23.463], [4.59, 5.384, 11.855], [0.306, 8.247, 19.776], [10.174, 1.194, 19.584], [9.755, 5.048, 16.188], [0.597, 8.264, 21.931], [4.429, 6.521, 21.456], [-0.033, 8.195, 12.481], [9.903, 9.207, 17.602], [0.516, 5.077, 14.692], [7.31, 2.469, 14.585], [4.204, 1.123, 18.02], [5.34, 10.254, 19.099], [0.597, 1.265, 21.93], [7.288, 1.268, 23.461], [5.742, 6.353, 17.808], [1.762, 8.31, 15.803], [9.258, 9.833, 19.306], [4.338, 2.976, 19.234], [2.033, 8.267, 23.462], [3.261, 4.828, 19.578], [6.956, 6.518, 21.652], [1.71, 10.016, 21.645], [1.238, 8.357, 17.708], [8.374, 3.902, 15.46], [1.873, -0.157, 17.776], [9.726, 4.771, 23.407], [9.585, 3.081, 19.257], [9.727, 8.267, 23.402], [8.433, 6.517, 23.035], [4.427, 3.024, 21.456], [9.68, 6.52, 21.446], [7.285, 4.768, 23.464], [3.178, 3.014, 23.04], [8.434, 10.017, 23.032], [5.844, 1.268, 21.94], [9.683, 10.019, 21.446], [3.18, 10.015, 23.037], [7.974, 2.868, 18.196], [7.0, 7.971, 17.893], [6.367, 8.877, 13.706], [7.037, 4.609, 18.299], [3.179, 6.514, 23.04], [5.845, 8.269, 21.939], [1.786, 4.76, 18.25], [8.344, 6.092, 17.475], [0.432, 6.36, 17.642], [4.344, 6.549, 19.328], [5.598, 3.366, 14.581], [2.817, 7.548, 18.73], [4.21, 8.068, 14.771], [6.163, 6.034, 14.438], [3.114, 2.848, 15.752], [5.277, 3.674, 17.46], [4.497, 4.641, 15.702], [2.443, 1.321, 16.694], [8.424, 4.843, 19.738], [3.467, -0.154, 15.331], [4.365, 8.004, 11.993], [2.218, 9.104, 13.284], [5.276, 6.93, 13.057], [5.699, 1.53, 19.906], [5.786, 9.616, 15.341], [5.542, 8.247, 19.746]]}, "run_times": ["melt and quench of 2 cells with the learned potential PET-MAD, 64 runs (160 atoms): 1,976 to 4,891 s each on 4 vCPUs (AMD EPYC, Intel Xeon).", "r²SCAN relaxation, 128 runs (160 atoms): 357 to 4,882 s each on 16 vCPUs (AMD EPYC, Intel Xeon).", "HSE06 single point, 4 runs (160 atoms): 571 to 777 s each on 16 vCPUs (AMD EPYC)."]}